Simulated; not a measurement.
{"formula": "SrB2S4", "space_group": "P2_1/c", "property": "Seebeck coefficient against doping and temperature", "of": {"carriers": "holes"}, "method": {"name": "Boltzmann equation at a constant relaxation time, on HSE06's bands with spin–orbit coupling, as our own script fitted them to its levels and r²SCAN's", "program": "The DFT code and BoltzTraP2 26.3.1", "known_error": "In our only tests with gaps over 1 eV in r²SCAN, on three oxides and TiCoSb, whose gaps reach 2.2 eV, it fell short of all 14 measured coefficients, typically by a third. Our checks add no k-points between the lines that a note describes, so a value can occasionally be off by several times what they show, above all where many bands cross near an edge, as in a supercell."}, "notes": ["Each mass is that of one parabolic band with as many holes and the same conductivity or Seebeck coefficient.", "While one sign of carrier conducts, the coefficient depends on how the relaxation time changes with energy, and not on its length. The second set of values has scattering in proportion to the density of states, which in doped crystals missed measurements by more, nearly always falling short, and sometimes had the wrong sign.", "The highest power factor is sought among the dopings of 10¹⁷ to 10²¹ per cm³ that give the coefficient the carriers' own sign, and leave the Fermi level within 0.5 eV of the gap.", "Doping only moves the Fermi level in the static crystal's bands, which is crude at 10²¹ per cm³. Phonon drag and polarons are left out, and whether the crystal can be so doped or so heated isn't calculated.", "The remaining notes are on the crystal's structure and ground state.", "The gap in r²SCAN is typically 20 to 30% too narrow, by our tests."], "caution": "Some of these results are doubtful; see the notes after them.", "structure": {"cell": {"a": 6.512, "b": 14.204, "c": 6.12, "beta": 109.98}, "sites": [["Sr", "4e", 0.1889, 0.1032, 0.3043], ["B", "4e", 0.2709, 0.7278, 0.8202], ["B", "4e", 0.4657, 0.5839, 0.5689], ["S", "4e", 0.0857, 0.7389, 0.0062], ["S", "4e", 0.2673, 0.0075, 0.8563], ["S", "4e", 0.3708, 0.5998, 0.8301], ["S", "4e", 0.4724, 0.1957, 0.0609]], "relaxed_in": "r²SCAN", "starting_structure": "a measured one from the Crystallography Open Database"}, "values": {"net_doping_per_cm3": [1e+18, 1e+19, 1e+20, 1e+21], "seebeck_coefficient_microvolt_per_K": {"300 K": [643, 446, 255, 72], "600 K": [705, 506, 308, 107], "900 K": [732, 533, 334, 133]}, "seebeck_coefficient_with_scattering_by_density_of_states_microvolt_per_K": {"300 K": [558, 362, 187, 73], "600 K": [671, 473, 279, 95], "900 K": [708, 510, 312, 114]}, "seebeck_coefficient_by_axis_microvolt_per_K": {"best conducting": {"300 K": [652, 454, 261, 72], "600 K": [705, 507, 308, 102], "900 K": [726, 528, 328, 122]}, "second": {"300 K": [593, 396, 209, 59], "600 K": [689, 491, 296, 122], "900 K": [740, 542, 345, 159]}, "third": {"300 K": [578, 381, 199, 70], "600 K": [726, 528, 338, 200], "900 K": [null, null, null, null]}}, "conductivity_over_relaxation_time_1e18_per_ohm_m_s": {"300 K": [0.018, 0.18, 1.8, 15], "600 K": [0.015, 0.15, 1.5, 13], "900 K": [0.012, 0.12, 1.2, 10]}, "conductivity_over_relaxation_time_by_axis_1e18_per_ohm_m_s": {"best conducting": {"300 K": [0.047, 0.47, 4.7, 42], "600 K": [0.04, 0.4, 4.0, 34], "900 K": [0.032, 0.32, 3.2, 27]}, "second": {"300 K": [0.0049, 0.048, 0.43, 2.4], "600 K": [0.0031, 0.031, 0.29, 2.3], "900 K": [0.0025, 0.024, 0.24, 2.1]}, "third": {"300 K": [0.0023, 0.022, 0.19, 1.1], "600 K": [0.0015, 0.015, 0.14, 1.3], "900 K": [null, null, null, null]}}, "fermi_level_below_the_valence_band_top_eV": {"300 K": [-0.12, -0.06, 0.0, 0.11], "600 K": [-0.31, -0.19, -0.06, 0.09], "900 K": [-0.51, -0.33, -0.15, 0.06]}, "conductivity_mass_in_electron_masses": {"300 K": [1.6, 1.6, 1.6, 1.9], "600 K": [1.9, 1.9, 1.9, 2.2], "900 K": [2.3, 2.3, 2.4, 2.8]}, "seebeck_mass_in_electron_masses": {"300 K": [3.2, 3.2, 3.3, 2.5], "600 K": [2.6, 2.6, 2.5, 1.9], "900 K": [2.1, 2.1, 2.1, 1.7]}, "highest_power_factor_over_relaxation_time_1e10_W_per_m_K2_s": {"300 K": 14, "600 K": 20, "900 K": 21}, "doping_at_that_power_factor_per_cm3": {"300 K": 3e+20, "600 K": 4e+20, "900 K": 5e+20}, "seebeck_coefficient_at_that_power_factor_microvolt_per_K": {"300 K": 164, "600 K": 189, "900 K": 194}, "gap_of_these_bands_eV": 3.82}, "ground_state": {"method": "r²SCAN", "program": "dft", "energy_above_hull_meV_per_atom": 0, "magnetic_order": "none"}, "notes_on_the_results": {"notes": ["The bands are r²SCAN's, corrected by a fit to HSE06's own levels at 36 k-points. Near the edges the fit misses a point that is left out of it by about 3 meV, on average.", "The bands have a gap of 3.82 eV, against a gap of 3.12 eV in r²SCAN with spin–orbit coupling.", "The sums count the calculated bands' states within 1.2 eV of the band edges, with BoltzTraP2's limit on the Fermi function's argument (fd._FD_XMAX) set to 60. For the second set, our script finds the mean squared velocity at each energy in bins of 0.005 meV, on up to eight randomly shifted k-meshes.", "BoltzTraP2 interpolated the bands from 693 k-points that symmetry leaves distinct, and misses further points near the edges by about 1 meV. The crystal's lattice planes lie up to 14.2 Å apart, so each k-point near a band edge was put on a line of 16 across the zone, at right angles to those planes. As a check, the sums were repeated with lines of half as many, and with a Fourier series that is smoother from one line to the next, each time with other random shifts. That changes the given tables of Seebeck coefficients and conductivities by 5% or less, with a coefficient's size taken as at least 86 μV/K and at most 500. Any that it changes by over 5%, or doesn't give, is null, as is an axis's coefficient wherever its conductivity is. So is any mass or power factor that rests on one, or itself changes by over 10%, or whose best doping isn't settled.", "The values without an axis are for grains of all orientations side by side. In so low a symmetry the axes are the conductivity's principal ones, which are found anew at each doping and temperature. It can conduct under 5% as well along the third as it does at best, so the coefficient there is of little use."]}, "run_times": {"this_property": ["r²SCAN+SOC single point with band energies, 14 runs (28 atoms, 20 k-points): from 20 s (bands at 5 k-points) to 5.3 min (bands at 79 k-points) on 16 vCPUs, summing to 27 min.", "Gaussian-process model of a hybrid's correction to the bands, 3 runs: 1 to 2 s each on 4 vCPUs (Intel Xeon), summing to 5 s.", "HSE06+SOC single point with band energies, 3 runs (28 atoms, 10 k-points, light settings): from 2.8 min to 3.3 min (both of those: bands at 9 k-points) on 32 vCPUs (AMD EPYC), summing to 9.0 min.", "BoltzTraP2, band interpolation and Boltzmann transport, 3 runs (28 atoms, 18 bands): from 21 s (375 irreducible k-points) to 30 s (693 irreducible k-points) on 4 vCPUs (Intel Xeon), summing to 80 s.", "Together these used 12 vCPU-hours."]}}